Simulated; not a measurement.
{"formula": "UOF4", "space_group": "R3m", "property": "orbital make-up of the electronic states", "method": {"name": "r²SCAN, with Löwdin's projections of the states", "program": "our DFT code", "known_error": "In our tests on 61 crystals, our DFT code and VASP agreed within 0.05 eV on a centre and 1 point on a share nine times in ten, but another choice of orbitals often changes a share by 10 to 60% of itself, and typically moves a centre by 0.1 eV, or by 0.3 for an early metal's d and 0.7 for a metal's p."}, "notes": ["Our DFT code projects the states on free atoms' orbitals, made orthogonal by Löwdin's method, and our own script averages over energy, so counts and shares are approximate.", "A shell's centre is the mean energy of the middle 80% of its filled states, over all its element's atoms, and its marks are the means around their 10% and 90% points. Its count includes its share of the bonds, so a formally empty shell has one too.", "What a shell has below the lowest energy that is counted, as in the 2s bands of N, O and F, is left out, so its count can be short.", "Energies are from the valence-band top, and states are counted down to −12 eV. A shell may have gaps between its marks, so its centre is a mean and needn't be a level. Weight in a distant band can pull a mark far out, and the centre too.", "In reality the 5f states of U are much changed by spin–orbit coupling and by correlation, which are left out, so their figures are only a rough guide.", "The shares of the highest filled and the lowest empty state are means over any states that are degenerate with them. Those within 0.3 eV can differ, since a flatter band nearby can outweigh that state.", "The rest of the states lies in shells that aren't named, such as most elements' outer s, or in no orbital, as between the atoms. Most metals' empty p shells aren't projected on, so their neighbours' counts and shares take in part of that weight.", "The d shell of U is wide enough to take in part of the neighbours' states, so its weight in the filled states can be too high.", "The remaining notes are on the crystal's structure and ground state.", "Where empty 5f levels set the gap, that in r²SCAN can be far narrower than a hybrid functional's, and we haven't tested it against measurement.", "With spin–orbit coupling a gap in r²SCAN is usually too narrow, so it needn't be nearer the real one than the gap without."], "structure": {"cell": {"a": 13.348, "c": 5.68}, "sites": [["U", "9b", 0.1379, 0.8621, 0], ["O", "9b", 0.196, 0.804, 0.2012], ["F", "9b", 0.0748, 0.9252, 0.7718], ["F", "9b", 0.0774, 0.9226, 0.261], ["F", "18c", 0.0912, 0.3801, 0.7485]], "relaxed_in": "r²SCAN", "starting_structure": "a measured one from the Crystallography Open Database"}, "values": {"filled_shells": {"U 6d": {"electrons_per_atom": 1.4, "centre_eV": -3.08, "lower_mark_eV": -3.9, "upper_mark_eV": -1.3}, "U 5f": {"electrons_per_atom": 2.4, "centre_eV": -1.62, "lower_mark_eV": -3.2, "upper_mark_eV": -0.1}, "O 2p": {"electrons_per_atom": 4.1, "centre_eV": -1.24, "lower_mark_eV": -3.0, "upper_mark_eV": -0.1}, "F 2p": {"electrons_per_atom": 5.3, "centre_eV": -2.3, "lower_mark_eV": -3.7, "upper_mark_eV": -0.8}}, "shares_within_0.3_eV_of_the_valence_band_top_percent": {"O 2p": 33, "F 2p": 33, "U 5f": 25, "U 6d": 1, "the rest": 9}, "shares_within_0.3_eV_of_the_conduction_band_bottom_percent": {"U 5f": 95, "F 2p": 4, "the rest": 1}, "shares_of_the_highest_filled_state_percent": {"F 2p": 35, "O 2p": 31, "U 5f": 25, "the rest": 9}, "shares_of_the_lowest_empty_state_percent": {"U 5f": 97, "F 2p": 2, "the rest": 1}}, "ground_state": {"method": "r²SCAN", "program": "our DFT code", "energy_above_hull_meV_per_atom": 27, "magnetic_order": "none"}, "run_times": {"this_property": ["Our DFT code, r²SCAN single point with density of states (18 atoms, 5×5×5 k-mesh, 11×11×11 k-mesh for the density of states): 57 s on 16 vCPUs (AMD EPYC)."]}}